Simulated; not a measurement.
{"formula": "Sr4Ti3TaO12", "space_group": "Im-3m", "property": "plasma frequency and Fermi velocity", "method": {"name": "r²SCAN+U (U = 1.4 eV on Ti)", "program": "The DFT code and BoltzTraP2 26.3.1", "known_error": "In our tests on 28 metals, its plasma frequencies missed the measured ones by 13% in the median and were mostly too high, most of all in the magnets Fe and FeSn, at 1.7 and 2.6 times the measured."}, "notes": ["BoltzTraP2 interpolated the bands from 104 irreducible k-points. The sums over the Fermi surface are at 300 K, without spin–orbit coupling. The plasma frequency is Drude's, unscreened. All electrons are taken to have one mean free path λ, which isn't calculated. Correlations that make electrons heavier are left out.", "These figures depend on the U, and this method can leave a real Mott insulator metallic.", "These are the figures of the magnetic order that is given, and can change much with that order.", "The remaining notes are on the crystal's structure and ground state.", "r²SCAN+U can choose the wrong magnetic order, or give one to a crystal that really has none."], "caution": "The crystal's structure or ground state is in some doubt; see the notes after the results.", "structure": {"cell": {"a": 7.894}, "sites": [["Sr", "8c", 0.25, 0.25, 0.25], ["Ti", "6b", 0, 0.5, 0.5], ["Ta", "2a", 0, 0, 0], ["O", "12d", 0.25, 0, 0.5], ["O", "12e", 0.2496, 0, 0]], "relaxed_in": "r²SCAN+U (U = 1.4 eV on Ti)", "starting_structure": "a guess, made by putting other elements into another crystal's structure, and relaxing or resizing it with learned potentials"}, "values": {"plasma_frequency_eV": 2.38, "rms_fermi_velocity_1e5_m_per_s": 4.18, "resistivity_times_mean_free_path_1e-16_ohm_m2": 37.8, "spin_polarisation_of_current_percent": 92}, "ground_state": {"method": "r²SCAN+U", "program": "dft", "energy_above_hull_meV_per_atom": 3, "magnetic_order": "ferromagnetic"}, "notes_on_the_results": {"notes": ["The mean plasma frequency is 2.33 eV for the majority spin and 0.49 eV for the minority spin, which add in squares. In these sums the two spins have 0.12 and 0.03 states per eV and atom, with root-mean-square velocities of 4.58 and 1.92 × 10⁵ m/s. With one relaxation time, the current's spin polarisation is 92%, in favour of the majority spin.", "The remaining notes are on the crystal's structure and ground state.", "The ground state's Fermi level lies about 0.6 eV above a gap of about 2.5 eV, with 1 electron between them for every 20 atoms.", "The crystal comes out as a metal with its U, which suits insulators: a U favours moments, and an order of charges or orbitals that would open a gap can be missed."]}, "run_times": {"this_property": ["r²SCAN+U single point with band energies, 5 runs (20 atoms, 8×8×8 k-mesh, spin-polarised): from 14 s (bands at 20 k-points) to 71 s (bands at 320 k-points) on 16 vCPUs (AMD EPYC), summing to 3.2 min.", "BoltzTraP2, band interpolation and Boltzmann transport, 3 runs (20 atoms, 6 bands): from 4 s (104 irreducible k-points) to 5 s (47 irreducible k-points) on 4 vCPUs (Intel Xeon), summing to 14 s.", "Together these used 52 vCPU-minutes."]}}